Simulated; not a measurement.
{"formula": "Mg4AgAu2", "space_group": "R-3m", "property": "Bader charges", "method": {"name": "r²SCAN, with Bader's analysis of the density", "program": "our DFT code", "known_error": "In our tests on over 100 crystals, our DFT code's and VASP's mean charges of an element differed by 0.01 e in the median, and by about 0.3 e at most, in perchlorates, where our DFT code's match a calculation with all the electrons."}, "notes": ["A Bader charge is not an oxidation state: in a salt it's usually smaller, and in an alloy it also counts how the atoms share the space.", "Our own script averages the atoms' charges, and gives any maximum of the density on a bond between two like atoms of a non-metal or metalloid to those atoms.", "Electrons between the atoms, as in an electride, count as an atom's unless the density has a maximum there.", "The values leave out spin–orbit coupling."], "values": {"mean_charges_e": {"Mg": 1.55, "Ag": -1.05, "Au": -2.58}, "mean_basin_volumes_Å3": {"Mg": 6.7, "Ag": 25.0, "Au": 41.4}}, "structure": {"cell": {"a": 4.605, "c": 21.975}, "sites": [["Mg", "6c", 0, 0, 0.1287], ["Mg", "6c", 0, 0, 0.3814], ["Ag", "3a", 0, 0, 0], ["Au", "6c", 0, 0, 0.2527]], "relaxed_in": "r²SCAN", "starting_structure": "a calculated one from the Alexandria database"}, "ground_state": {"method": "r²SCAN", "program": "our DFT code", "energy_above_hull_meV_per_atom": 0, "magnetic_order": "none"}, "run_times": {"this_property": ["Our DFT code, r²SCAN single point with Bader charges (7 atoms, 864 k-points): 14 s on 4 vCPUs (AMD EPYC)."]}}